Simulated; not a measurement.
{"formula": "Hg2NpO4", "space_group": "P-1", "property": "lattice thermal conductivity", "of": {"temperature_K": 600}, "method": {"name": "the phonons' Boltzmann equation with three-phonon, four-phonon and isotope scattering but none by spins, and wave-like tunnelling between branches, on forces from r²SCAN+rVV10", "program": "The DFT code, phono3py 4.13 and FourPhonon 1.3, with our own scripts for the force constants", "known_error": "In our tests near 300 K, some in PBEsol, crystals that were too anharmonic for this method or had imaginary modes came out at 0.3 to 4 times the measured value."}, "notes": ["The crystal is taken as perfectly ordered, and any mixing of its elements on one kind of site, as in a solid solution, would usually lower the conductivity, and greatly if their masses differ widely.", "The forces are those of the antiferromagnetic state that was calculated, at 0 K. Heat that the spins carry is left out, and so is their scattering of phonons. That scattering would lower the lattice's part, above all where the spins are disordered. In our test at 300 K, MnF₂, MnO and MnTe, and NiO and Fe₂O₃ with a U, came out at 0.7 to 1.4 times their measured conductivities, but Cr₂O₃ at 3.4 times.", "Np is taken as one isotope, and the defects that radioactive decay leaves in a real crystal, which lower its conductivity, are left out.", "Wavevectors q are in the reciprocal axes of the conventional cell.", "The vibrations are calculated without spin–orbit coupling, which can shift them with such heavy atoms.", "We haven't tested the vibrations of any compound of Np, Pu, Am or Cm against measurement.", "The remaining notes are on the crystal's structure and ground state.", "A partly filled 5f shell has several states in r²SCAN, and a calculation can end in one that is up to 0.1 eV per atom above the lowest, with another gap and another ranking of the magnetic orders.", "The ground state's moments on neptunium are the spins alone, without the orbital moments that spin–orbit coupling brings. The real moments on neptunium, and their order, may be quite different, or they may vanish.", "r²SCAN puts the filled 5f levels of neptunium too high and the empty ones too low, so the real gap may be much wider than r²SCAN's, as it was by 1.5 to 2 eV in our tests of three dioxides.", "With spin–orbit coupling a gap in r²SCAN+rVV10 is usually too narrow, so it needn't be nearer the real one than the gap without.", "r²SCAN+rVV10 can choose the wrong magnetic order, or give one to a crystal that really has none."], "caution": "Some of these results are doubtful; see the notes after them.", "values": {"conductivity_W_per_m_K": null}, "structure": {"cell": {"a": 3.419, "b": 5.402, "c": 6.819, "alpha": 97.54, "beta": 104.53, "gamma": 104.48}, "sites": [["Hg", "2i", 0.3069, 0.3414, 0.5924], ["Np", "1a", 0, 0, 0], ["O", "2i", 0.107, 0.9065, 0.2782], ["O", "2i", 0.413, 0.7605, 0.9157]], "relaxed_in": "r²SCAN+rVV10", "starting_structure": "a calculated one from the Alexandria database"}, "ground_state": {"method": "r²SCAN+rVV10", "program": "dft", "energy_above_hull_meV_per_atom": 14, "magnetic_order": "antiferromagnetic"}, "notes_on_the_results": {"notes": ["The conductivity isn't settled, since at 600 K the calculated widths of its phonons are on average 8.3% of their frequencies, and we trust this perturbation theory only up to 8%. The fitted force constants give no imaginary phonon.", "Much of the heat would pass by tunnelling between modes, which this method overestimates in a crystal of weakly bound layers, chains or molecules. The solution itself came to 1.44 W/(m K), as a mean over directions. That and the figures below may be far off, and count as no values. In our tests, crystals that were too anharmonic mostly came out at 0.4 to 0.9 times their measured conductivities, but CuI at 4 times. The force constants were fitted to the forces in 100 randomly displaced supercells, with Born charges found by perturbation theory with PBEsol+U, on the crystal as relaxed in that, with a U of 4 eV on Np.", "By direction, the solution came to 2.15 W/(m K) along a, 0.95 along b and 1.53 along c, and its principal values are 0.53, 1.34 and 2.44. The lowest lies 32° from the normal to a and c. The lowest isn't settled, since much of it is tunnelling between modes, which this method overestimates across weakly bound layers or chains.", "The heat capacity is 2.40 MJ/(m³ K). In displacements as large as classical thermal motion's, the cubic forces are 22% of the harmonic ones. The strongest bonds set that figure, which says little of a loosely held atom. Over all the modes, most of which carry little heat, the phonons' widths are on average 8.3% of their frequencies. Four-phonon collisions make 30% of the scattering of those that carry the heat.", "Half of the heat is carried by phonons below 58 cm⁻¹, and nine tenths below 482, in a spectrum that reaches 695. Half is carried by free paths of over 2.8 nm, in modes that hold 5.4% of the heat capacity. Half is carried by phonons that are faster than 2.0 km/s, and half by those that live longer than 1.3 ps. These medians follow whichever modes still carry the heat, so more scattering can raise them.", "By frequency, in steps of 100 cm⁻¹ from zero, the shares of the heat are 62, 18, 5, 3, 3 and 5%, with 4% above 600. By branch, counted from the lowest at each wavevector, the first 6 carry 16, 15, 14, 5, 2 and 3%, and the other 15 together 45%.", "These are the 8 modes with the largest shares of the heat on this mesh of 1,683 wavevectors, each with its number of equivalent wavevectors, its frequency, speed and lifetime, and their joint share: branch 3 at q = (0, 1/11, 0), ×2, 15 cm⁻¹, 3.7 km/s, 21 ps, 2.1%; branch 3 at q = (0, 0, 1/9), ×2, 17 cm⁻¹, 3.8 km/s, 12 ps, 1.2%; branch 2 at q = (1/17, −1/11, 8/153), ×2, 16 cm⁻¹, 2.8 km/s, 18 ps, 1.0%; branch 1 at q = (0, 1/11, 0), ×2, 6 cm⁻¹, 1.7 km/s, 34 ps, 0.7%; branch 1 at q = (0, 0, 1/9), ×2, 7 cm⁻¹, 2.0 km/s, 25 ps, 0.7%; branch 2 at q = (1/17, 0, −1/17), ×2, 14 cm⁻¹, 2.1 km/s, 17 ps, 0.5%; branch 2 at q = (1/17, 0, 8/153), ×2, 11 cm⁻¹, 1.6 km/s, 28 ps, 0.5%; branch 3 at q = (0, 1/11, −1/9), ×2, 29 cm⁻¹, 4.0 km/s, 4.5 ps, 0.5%. The modes nearest Γ also stand for the longer waves that the mesh misses, so their shares, and those of the lowest frequencies, depend on the mesh. The four-phonon rates are sampled at random, so the lifetime and share of a mode that is scattered mostly that way can be far off.", "It would be 47% higher without four-phonon scattering, the same with one isotope of each element, and 3% lower by relaxation times, which treat every collision as resisting the flow. Tunnelling between modes gives 22% of it, or 0.31 W/(m K), which is left out of the shares of the heat above. Our own correction for the longest sound waves, which phono3py's mesh samples poorly, gives 4% of the conductivity. In grains of 100 nm, whose walls scatter every phonon, it is 1.35 W/(m K), or 94% as much. That includes 0.31 W/(m K) of tunnelling, which was calculated again with the walls' scattering added to the modes' widths. Of the heat in those grains, tunnelling aside, half is carried below 68 cm⁻¹ and nine tenths below 494, and the lowest three branches carry 41%. Tunnelling isn't calculated again for the mean values without four-phonon scattering and with one isotope of each element, but is held at 0.31 W/(m K).", "By the fitted force constants, the lowest optical mode at Γ is 39 cm⁻¹, with 47% of its kinetic energy on Np, 43% on Hg and 11% on O; and the lowest mode of the waves that double the cell, at q = (0, 1/2, 1/2), is 7 cm⁻¹, moving the atoms mostly along a, with 69% of its kinetic energy on Hg and 25% on Np. Under 40 cm⁻¹ the fit can be off by tens of cm⁻¹, and can hide a weak instability. A mode can be low because its atoms are heavy, so these shares needn't show which atom is held most loosely.", "At 600 K its phonons are strongly damped. Heat then also shifts their frequencies, which is left out, and can change the value by a third or more.", "In its harmonic spectrum, by frozen waves, a mode at Γ or on the zone's boundary is too soft, beside the calculation's noise, to be sure of its frequency or that it's real."]}, "run_times": {"this_property": ["Drawing of randomly displaced supercells: 2 s on 4 vCPUs (AMD EPYC).", "r²SCAN+rVV10 single point, 56 runs (spin-polarised): from 78 s (42 atoms, 9 k-points) to 14 min (70 atoms, 16 k-points) on 16 vCPUs, summing to 4.1 h.", "r²SCAN+rVV10 single point, 21 runs (spin-polarised): from 11 s (56 atoms, 2×2×2 k-mesh) to 18 s (70 atoms, 12 k-points) on one H100 GPU, summing to 4.9 min.", "r²SCAN+rVV10 single point, 27 runs (spin-polarised): from 3.8 min (42 atoms, 2×2×2 k-mesh) to 25 min (42 atoms, 24 k-points) on 4 vCPUs, summing to 5.6 h.", "PBEsol+U single point, 4 runs (14 atoms, spin-polarised): from 8 s (24 k-points, light settings) to 30 s (48 k-points) on 4 vCPUs, summing to 73 s.", "PBEsol+U search for the lowest filling of the orbitals, 2 runs (14 atoms, spin-polarised, light settings): 9 s (12 k-points) and 12 s (18 k-points) on 4 vCPUs (Intel Xeon 6975P-C).", "PBEsol+U relaxation, 3 runs (14 atoms, spin-polarised): from 81 s (48 k-points, 4 steps) to 5.0 min (180 k-points, 2 steps) on 4 vCPUs, summing to 11 min.", "PBEsol+U single point with band energies, 2 runs (14 atoms, 180 k-points, spin-polarised): 1.9 min (bands at 46 k-points) and 4.8 min (bands at 143 k-points) on 4 vCPUs (Intel Xeon).", "PBEsol+U DFPT permittivity and Born charges with their ground state (14 atoms, 64 k-points, 768-point k-mesh for the field's response in a reduced basis, spin-polarised): 3.7 min on 32 vCPUs (AMD EPYC).", "phono3py and FourPhonon, phonon Boltzmann transport with three-phonon scattering and randomly sampled four-phonon processes, after a fit of force constants to given forces (7 atoms, 1,683 three-phonon q-points): 9.1 min on 16 vCPUs (AMD EPYC).", "Together these used 94 vCPU-hours and 4.9 min of an H100."]}}